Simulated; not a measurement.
{"formula": "Lu4Rh7Ge6", "space_group": "Im-3m", "property": "plasma frequency and Fermi velocity", "method": {"name": "r²SCAN", "program": "The DFT code and BoltzTraP2 26.3.1", "known_error": "In our tests on 28 metals, its plasma frequencies missed the measured ones by 13% in the median and were mostly too high, most of all in the magnets Fe and FeSn, at 1.7 and 2.6 times the measured."}, "notes": ["BoltzTraP2 interpolated the bands from 195 irreducible k-points. The sums over the Fermi surface are at 300 K, without spin–orbit coupling. The plasma frequency is Drude's, unscreened. All electrons are taken to have one mean free path λ, which isn't calculated. Correlations that make electrons heavier are left out."], "structure": {"cell": {"a": 8.258}, "sites": [["Lu", "8c", 0.25, 0.25, 0.25], ["Rh", "2a", 0, 0, 0], ["Rh", "12d", 0.25, 0, 0.5], ["Ge", "12e", 0.319, 0, 0]], "relaxed_in": "r²SCAN", "starting_structure": "a measured one from the Crystallography Open Database"}, "values": {"plasma_frequency_eV": 2.86, "rms_fermi_velocity_1e5_m_per_s": 3.42, "resistivity_times_mean_free_path_1e-16_ohm_m2": 22.5}, "ground_state": {"method": "r²SCAN", "program": "dft", "energy_above_hull_meV_per_atom": 0, "magnetic_order": "none"}, "notes_on_the_results": {"notes": ["On their own k-mesh, these sums have 0.44 states per eV and atom at the Fermi level."]}, "run_times": {"this_property": ["r²SCAN single point with band energies (17 atoms, 6×6×6 k-mesh, bands at 20 k-points): 19 s on 4 vCPUs (AMD EPYC).", "r²SCAN single point with band energies, 6 runs (17 atoms, 6×6×6 k-mesh): from 9 s (bands at 35 k-points) to 56 s (bands at 320 k-points) on 16 vCPUs (AMD EPYC), summing to 3.2 min.", "BoltzTraP2, band interpolation and Boltzmann transport, 4 runs (17 atoms, 6 bands): from 3 s (20 irreducible k-points) to 3 s (195 irreducible k-points) on 4 vCPUs (AMD EPYC), summing to 12 s.", "Together these used 53 vCPU-minutes."]}}